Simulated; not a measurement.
{"formula": "Mn2GaO4", "space_group": "P4_122", "property": "Bader charges", "method": {"name": "r²SCAN+U (U = 1.7 eV on Mn), with Bader's analysis of the density", "program": "our DFT code", "known_error": "In our tests on over 100 crystals, our DFT code's and VASP's mean charges of an element differed by 0.01 e in the median, and by about 0.3 e at most, in perchlorates, where our DFT code's match a calculation with all the electrons."}, "notes": ["Sites are numbered by element in the order of the structure's list, and are given only where an element's atoms differ by 0.05 e or more.", "A Bader charge is not an oxidation state: in a salt it's usually smaller, and in an alloy it also counts how the atoms share the space.", "Our own script averages the atoms' charges, and gives any maximum of the density on a bond between two like atoms of a non-metal or metalloid to those atoms.", "The remaining notes are on the crystal's structure and ground state.", "In our tests on oxides, the gap in r²SCAN with a U missed measured ones by 0.5 eV on average, and was about as often too wide as too narrow.", "r²SCAN+U can choose the wrong magnetic order, or give one to a crystal that really has none."], "caution": "The crystal's structure or ground state is in some doubt; see the notes after the results.", "structure": {"cell": {"a": 5.871, "c": 8.943}, "sites": [["Mn", "4a", 0, 0.252, 0], ["Mn", "4c", 0.2482, 0.2482, 0.375], ["Ga", "4b", 0.5, 0.2514, 0], ["O", "8d", 0.0348, 0.2484, 0.7539], ["O", "8d", 0.2499, 0.4774, 0.9815]], "relaxed_in": "r²SCAN+U (U = 1.7 eV on Mn)", "starting_structure": "a calculated one from the Alexandria database"}, "values": {"mean_charges_e": {"Mn": 1.66, "Ga": 1.98, "O": -1.33}, "charges_of_unlike_sites_e": {"Mn1": 1.82, "Mn2": 1.5}, "mean_basin_volumes_Å3": {"Mn": 9.9, "Ga": 7.1, "O": 12.5}}, "ground_state": {"method": "r²SCAN+U", "program": "our DFT code", "energy_above_hull_meV_per_atom": 20, "magnetic_order": "antiferromagnetic"}, "notes_on_the_results": {"notes": ["The remaining notes are on the crystal's structure and ground state.", "In rougher runs, whose k-points may differ, another magnetic order lies only 2.5 meV per Mn above the one that is given, and has a gap in r²SCAN+U that is about 0.5 eV narrower."]}, "run_times": {"this_property": ["Our DFT code, r²SCAN+U single point with Bader charges (56 atoms, 96 k-points, spin-polarised): 2.4 min on 16 vCPUs (Intel Xeon)."]}}